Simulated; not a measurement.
{"formula": "NbFe4Si2", "space_group": "P4_2/mnm", "property": "orbital make-up of the electronic states", "method": {"name": "r²SCAN, with Löwdin's projections of the states", "program": "our DFT code", "known_error": "In our tests on 61 crystals, our DFT code and VASP agreed within 0.05 eV on a centre and 1 point on a share nine times in ten, but another choice of orbitals often changes a share by 10 to 60% of itself, and typically moves a centre by 0.1 eV, or by 0.3 for an early metal's d and 0.7 for a metal's p."}, "notes": ["Our DFT code projects the states on free atoms' orbitals, made orthogonal by Löwdin's method, and our own script averages over energy, so counts and shares are approximate.", "A shell's centre is the mean energy of the middle 80% of its filled states, over all its element's atoms, and its marks are the means around their 10% and 90% points. Its count includes its share of the bonds, so a formally empty shell has one too.", "Energies are from the Fermi level, and states are counted down to −12 eV, or −17 for Nb 4d and Si 3p. A shell may have gaps between its marks, so its centre is a mean and needn't be a level. Weight in a distant band can pull a mark far out, and the centre too.", "Densities of states are of both spins, and are converged to about 5%, except beside narrow peaks and in dips. Those at the Fermi level are averaged over about 0.1 eV, so beside a steep edge they take in its tail.", "The rest of the states lies in shells that aren't named, such as most elements' outer s, or in no orbital, as between the atoms. Most metals' empty p shells aren't projected on, so their neighbours' counts and shares take in part of that weight.", "The remaining notes are on the crystal's structure and ground state.", "r²SCAN puts the magnetic metals Cr, Fe and Co too low in energy beside many of their compounds, so one that has been made can seem unstable, most of all where that element is among its competing phases.", "r²SCAN can give a metal moments that are too large, or that the real one lacks, and can choose the wrong order."], "structure": {"cell": {"a": 6.819, "c": 3.829}, "sites": [["Nb", "2a", 0, 0, 0], ["Fe", "8i", 0.1457, 0.6016, 0], ["Si", "4f", 0.2889, 0.2889, 0]], "relaxed_in": "r²SCAN", "starting_structure": "a calculated one from the Alexandria database"}, "values": {"filled_shells": {"Nb 4d": {"electrons_per_atom": 4.4, "centre_eV": -2.52, "lower_mark_eV": -6.4, "upper_mark_eV": -0.5}, "Fe 3d": {"electrons_per_atom": 6.8, "centre_eV": -2.66, "lower_mark_eV": -4.9, "upper_mark_eV": -0.8}, "Si 3p": {"electrons_per_atom": 3.2, "centre_eV": -4.15, "lower_mark_eV": -6.2, "upper_mark_eV": -1.4}}, "states_at_the_fermi_level_per_eV_per_atom": 0.72, "mean_states_per_eV_per_atom_in_ranges_from_the_fermi_level": {"−1.5 to 0 eV": 0.9, "−0.3 to 0 eV": 0.68, "0 to 0.3 eV": 0.71, "0 to 1.5 eV": 0.66}, "shares_at_the_fermi_level_percent": {"Fe 3d": 64, "Nb 4d": 21, "Si 3p": 8, "the rest": 7}, "states_at_the_fermi_level_per_eV_per_atom_of_its_element": {"Nb 4d": 1.05, "Fe 3d": 0.81, "Si 3p": 0.2}}, "ground_state": {"method": "r²SCAN", "program": "our DFT code", "energy_above_hull_meV_per_atom": 120, "magnetic_order": "ferromagnetic"}, "notes_on_the_results": {"notes": ["Within 1.5 eV of the Fermi level the density of states, per eV and atom and averaged over about 0.1 eV, is highest (1.18) at −1.30 eV. Within 1.5 eV of the Fermi level it is lowest (0.51) at −0.35 eV."]}, "run_times": {"this_property": ["Our DFT code, r²SCAN single point with density of states (14 atoms, 225 k-points, 1,700-point k-mesh for the density of states, spin-polarised): 1.9 min on 16 vCPUs (Intel Xeon)."]}}